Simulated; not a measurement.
{"formula": "SrAu2SnSe4", "space_group": "I222", "property": "point defect", "of": {"defect": "Sn on Sr's site"}, "method": {"name": "r²SCAN+rVV10 supercell at one k-point, searched from several starting structures in PBEsol, corrected for its size, and set against HSE06's band edges", "program": "VASP 6.6.1, with our DFT code for the band edges and the permittivity, and pydefect 0.10.1 for the correction"}, "notes": ["Charges from +2 to 0 were calculated, in a supercell of 48 atoms whose images lie 11.4 Å apart. There, at one mean-value k-point, away from Γ, VASP relaxed ten defect structures with PBEsol, and then, with r²SCAN+rVV10, the best at each charge that the defect held. A relaxation stops, often at its first step in the second functional, once it is predicted to gain under 4 meV more in the first or 8 meV in the second, and that gain is counted. One that runs out of steps may have up to 50 meV left. The size correction (after Kumagai and Oba) uses a static permittivity of 9 to 20 by axis.", "Only the nearest neighbours are listed, so longer bonds may be left out."], "caution": "Some of these results are doubtful; see the notes after them.", "structure": {"cell": {"a": 6.806, "b": 7.849, "c": 8.288}, "sites": [["Sr", "2a", 0, 0, 0], ["Au", "4h", 0.5, 0.3105, 0], ["Sn", "2d", 0, 0.5, 0], ["Se", "8k", 0.2136, 0.3077, 0.1776]], "relaxed_in": "r²SCAN+rVV10", "starting_structure": "a calculated one, made by putting other elements into a structure from the Materials Project or the Crystallography Open Database and relaxing it with the learned potential PET-OMat"}, "values": {"host_band_gap_eV": 1.31, "stable_charges": [0], "further_charges_may_be_stable": true, "transition_levels": [], "formation_energy_with_fermi_level_at_valence_band_top_eV": {"0": 0.58}, "formation_energy_with_fermi_level_in_mid_gap_eV": 0.58, "growth_for_these_energies": {"favours_the_defect": "most", "chemical_potentials_from_elements_at_0_K_eV": {"Sn": -0.98, "Sr": -4.65}, "in_equilibrium_with": ["the phases into which the crystal would decompose, in its place", "elemental Au", "solid AuSe from the Materials Project", "solid SnSe₂ from the Materials Project", "solid Sr₂SnSe₅ from the Materials Project"]}}, "ground_state": {"method": "r²SCAN+rVV10", "program": "our DFT code", "energy_above_hull_meV_per_atom": 54, "magnetic_order": "none"}, "notes_on_the_results": {"notes": ["Aligned by the mean electrostatic potential, HSE06's valence-band top lies 0.20 eV below r²SCAN+rVV10's, and its conduction-band bottom 0.21 eV above r²SCAN+rVV10's, whose gap is 0.90 eV with the supercell's settings. These values leave out spin–orbit coupling, which narrows the ground state's gap by 0.03 eV. Unless it is said below, a deep level stays put while those edges move, so its depth changes by that edge's shift.", "The defect is neutral at every Fermi level, with no level in the gap.", "At a charge of 0, it has 6 Se at 3.01 to 3.22 Å, where Sr had 8 Se at 3.18 to 3.64 Å (of which 2 Se are now 4.18 to 4.41 Å away), and lies 0.6 Å off the site.", "These energies put the crystal 54 meV per atom above its competing phases of other formulas, so it is taken as level with them, which narrows the chemical potentials' range or fixes them.", "No run was made at a negative charge, since the search stops where PBEsol shows no level of the defect's own for more electrons, so such a state isn't ruled out.", "No growth is in equilibrium with so unstable a crystal. Its own atoms' chemical potentials are on average 0.05 eV higher than those that are used, and one element's may be many times that, which would shift the formation energies, but not the levels.", "The remaining notes are on the crystal's structure and ground state.", "At its size, the gap in r²SCAN+rVV10 is typically 20 to 40% too narrow, by our tests, and can be under half the real one."], "on_the_method": {"known_error": "This sort of defect wasn't checked systematically, but donors' levels deeper than 0.1 eV were 0.4 eV from measured ones on average, and anion vacancies' 0.6 eV; formation energies were 0.5 eV off for Schottky and Frenkel pairs, nearly all in halides, and a like calculation of neutral oxygen vacancies was 0.8 eV off."}}, "run_times": {"this_property": ["Our DFT code, r²SCAN single point, 2 runs (8 atoms): 11 s (45 k-points) and 18 s (192 k-points) on 4 vCPUs (AMD EPYC).", "Our DFT code, r²SCAN single point with band energies, 2 runs (8 atoms, 108 k-points): 18 s (bands at 8 k-points) and 38 s (bands at 95 k-points) on 4 vCPUs (AMD EPYC).", "Our DFT code, HSE06 single point with band energies (8 atoms, 4×4×4 k-mesh, bands at 1 k-point): 74 s on 16 vCPUs (Intel Xeon).", "Our DFT code, r²SCAN single point with band energies (8 atoms, 108 k-points, bands at 4 k-points): 7 s on 4 vCPUs (AMD EPYC).", "Our DFT code, r²SCAN DFPT Γ-point phonons, permittivity and Born charges with their ground state (8 atoms, 108 k-points, further k-points of its own for the field's response): 93 s on 16 vCPUs (Intel Xeon).", "Our DFT code, r²SCAN DFPT Γ-point phonons with their ground state (8 atoms, 384 k-points): 3.1 min on 16 vCPUs (Intel Xeon).", "pydefect, finite-size charge corrections, 5 runs: 2 s each on 4 vCPUs (AMD EPYC), summing to 10 s.", "Its runs, timed or not, include those on the perfect crystal, and any on an element, but not those behind its hull of competing phases."]}}